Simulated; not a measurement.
{"formula": "Cs2PtI2Br4", "space_group": "I4/mmm", "property": "electric field gradients and quadrupole couplings", "method": {"name": "r²SCAN+rVV10", "program": "dft", "known_error": "In our tests on 74 crystals, 83 quadrupole couplings of various elements lay typically 10% from the measured ones, and within 25% four times in five, though small ones can be far off."}, "notes": ["The gradients are for atoms at rest. Vzz is the tensor's principal value of largest size. A coupling is the size of eQVzz/h, for the isotope's tabulated quadrupole moment Q (Stone, IAEA, INDC(NDS)-0833, 2021).", "Spin–orbit coupling is left out, which can move the gradients at and beside Pt and I. In our tests it moved some heavy elements' by next to nothing, and Bi's in Bi₂Se₃ by over half.", "The remaining notes are on the crystal's structure and ground state.", "With spin–orbit coupling a gap in r²SCAN+rVV10 is usually too narrow, so it needn't be nearer the real one than the gap without."], "caution": "The crystal's structure or ground state is in some doubt; see the notes after the results.", "values": {"sites": {"Cs": {"Vzz_1e21_V_per_m2": 1.1, "asymmetry": 0.0, "isotope": "133Cs", "quadrupole_coupling_size_MHz": 0.092, "highest_NQR_line_MHz": 0.02}, "Pt": {"Vzz_1e21_V_per_m2": null}, "I": {"Vzz_1e21_V_per_m2": 83.5, "asymmetry": 0.0, "isotope": "127I", "quadrupole_coupling_size_MHz": 1389, "highest_NQR_line_MHz": 417}, "Br": {"Vzz_1e21_V_per_m2": 55.7, "asymmetry": 0.06, "Vzz_axis": "at right angles to c (towards a neighbouring Pt)", "isotope": "79Br", "quadrupole_coupling_size_MHz": 416, "highest_NQR_line_MHz": 208}}}, "structure": {"cell": {"a": 7.903, "c": 10.229}, "sites": [["Cs", "4d", 0, 0.5, 0.25], ["Pt", "2a", 0, 0, 0], ["I", "4e", 0, 0, 0.2627], ["Br", "8h", 0.2231, 0.2231, 0]], "relaxed_in": "r²SCAN+rVV10", "starting_structure": "a calculated one from the Alexandria database"}, "ground_state": {"method": "r²SCAN+rVV10", "program": "dft", "energy_above_hull_meV_per_atom": 5, "magnetic_order": "none"}, "notes_on_the_results": {"notes": ["In 10²¹ V/m², Vzz comes out as −1.38 (asymmetry 0.00) at Pt. That isn't given as a value, since it's what is left of large parts that cancel, on which our codes have disagreed.", "Among the atoms of Br, Vzz lies along 2 different directions.", "By Löwdin's projections, Br's p orbital along the axis of Vzz holds 1.48 electrons, and the two across it 1.90 each on average. These counts move charge from anions to cations, so they compare only between sites with like neighbours, and to about 0.03 electron. In our tests such counts followed large changes of a gradient, but not always those of about 10%.", "The remaining notes are on the crystal's structure and ground state.", "In our tests on compounds of Rh, Ir, Pd, Pt or Au with oxygen or a halogen, so narrow a gap in r²SCAN+rVV10 was typically 45 to 65% narrower than HSE06's, which may itself be too wide."]}, "run_times": {"this_property": ["r²SCAN+rVV10 single point with electric field gradients (9 atoms, 5×5×5 k-mesh): 28 s on 4 vCPUs (Intel Xeon).", "r²SCAN+rVV10 single point (9 atoms, 5×5×5 k-mesh): 21 s on 4 vCPUs (Intel Xeon).", "Together these used 3.3 vCPU-minutes."]}}